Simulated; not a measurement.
{"material": "rutile TiO₂ with 4 Sn for Ti in 8 formula units, with its cations in a quasi-random order, stress-free", "wanted": "its permittivity, soft modes and gap, as a capacitor's dielectric", "series": ["rutile TiO₂ with 4 M for Ti in 8 formula units, with its cations in a quasi-random order, stress-free: M changes", "rutile TiO₂ with n times 1 Sn for Ti, with its cations in a quasi-random order, stress-free: the share changes"], "method": "Plane-wave PAW DFT in VASP 6.6.1 (a patched build, r10), at 0 K and without spin, in a neutral periodic cell, Ti₄Sn₄O₁₆. It has a cutoff of 600 eV, mostly the GW potentials, a correction for Pulay stress, and 16 k-points, moved a quarter of a step off Γ. Its cations' order is the one in that cell whose pair correlations are nearest to a random alloy's. The learned potential PET-MAD searched for distortions from 34 shaken starts, and PBEsol relaxed its lowest minimum. As the cell repeats, its added Sn atoms form an endless network of sites under 4.7 Å apart. Each functional relaxed the atoms and the lattice itself, and went on downhill wherever a vibration at Γ was unstable, alone or with a strain, whose stiffness was taken from the learned potential. So only distortions with this cell's period were tried. Force constants are by central differences: along all 69 directions in PBEsol, and along the soft and polar ones (11 in r²SCAN+rVV10 and 13 in the LDA) in the others, with PBEsol's between the rest. Optical permittivities and Born charges are by perturbation theory, which VASP doesn't have for meta-GGAs. So each permittivity that is labelled r²SCAN+rVV10 has that functional's structure and forces, but PBEsol's optical part and Born charges on that structure. For fields of 1 MV/cm, the atoms are relaxed at fixed strain under the field's forces on their zero-field Born charges, with the symmetry that the field leaves. Gaps are on a finer mesh through Γ. A hybrid's is for the r²SCAN+rVV10 structure, as PBEsol's gap there plus the hybrid's change from it on a coarse mesh. The dielectric-dependent hybrid is PBE0 with its share of exact exchange set to 1 over PBEsol's mean optical permittivity there.", "definitions": "Permittivities are relative and at fixed strain, for one domain with classical ions at 0 K, and have no part from moving walls, hopping defects or carriers. a, b and c are the conventional axes of the ideal rutile structure, as this cell deforms them. Where it shears them, values along a, b and c are along the three perpendicular directions that lie nearest to them. A mean is a third of the trace. A numerical range is for every force constant being 0.1 eV/Å² stiffer or softer, and a permittivity is given as over a value where a direction that carries a dipole is too flat to resolve. The permittivity between two fields is the change in electric displacement over the change in field, each applied to the relaxed cell. An axis's soft mode is the lowest transverse vibration that gives at least a tenth of the ions' permittivity along it, or else the one that gives most. Where several give about a tenth, a slight change in the forces can change which that is. A negative frequency is an imaginary one. A polar distortion is one that allows a polarisation which the ions on their ideal sites wouldn't, and may be only a dopant's off-centring. Shifts are from the nearest ideal sites, less the anions' mean shift. Their polarisation has no part from the electrons, and includes that of the atoms that move around a dopant or vacancy, which isn't ferroelectricity. Space groups hold within 0.012 Å, and coordinations are Hoppe's effective ones. A cell's framework is the bonds of the cations on Ti's sites, up to 1.3 times each one's mean length. The cell counts as its phase while it keeps most of the ideal framework's bonds, gains few others, and keeps roughly its shape, so it may be tilted, distorted, or rebuilt around a dopant.", "known_errors": ["Against measurements, where the first method is judged by marks that were set beforehand. In these checks alone, a cell with any polar distortion counts as having a 1/ε of 0, since none of the measured crystals is ferroelectric.", "1/ε of rutile, anatase, SnO₂ and GeO₂ at room temperature, in r²SCAN+rVV10, PBEsol and the LDA: 7 values are off by a mean 27%, 31% and 21%, or with signs −23%, −31% and −19% (mark 20%). That misses.", "1/ε of rutile, titanates and BaZrO₃ under 50 K, in r²SCAN+rVV10, PBEsol and the LDA: 6 values are off by a mean 32%, 49% and 31%, or with signs −27%, −49% and −2.7% (mark 20%). That misses.", "1/ε between undoped oxides or their axes, in r²SCAN+rVV10, PBEsol and the LDA: 20 changes are off by 23%, 24% and 26% of their mean size (mark 50%); the sign is right in 20, 20 and 20 of 20 (mark 80%). That passes. Scored again afterwards, with each polar cell's own permittivity: 20 changes are off by 24%, 26% and 26% of their mean size; the sign is right in 20, 19 and 20 of 20.", "1/ε with doping or alloying, in rutile, perovskites and MgO, where Al in rutile has only a sign, in r²SCAN+rVV10, PBEsol and the LDA: 7 changes are off by 132%, 122% and 136% of their mean size (mark 50%); the sign is right in 8, 5 and 7 of 10 (mark 80%). That misses. Scored again afterwards, with each polar cell's own permittivity: 7 changes are off by 62%, 72% and 63% of their mean size; the sign is right in 8, 6 and 7 of 10.", "SrTiO₃'s permittivity between ±1 MV/cm at room temperature, from a fit that is probably extrapolated, and which of two directions in rutile a field lowers more, in r²SCAN+rVV10, PBEsol and the LDA: 1 value is off by 39%, 54% and 17%, or with signs 39%, 54% and 17% (mark 30%); the sign is right in 1, 1 and 1 of 1 (mark 100%). That misses.", "Undoped oxides' soft modes at room temperature, in r²SCAN+rVV10, PBEsol and the LDA: 11 values are off by a mean 17%, 27% and 15%, or with signs −14%, −27% and −9% (mark 15%). That misses.", "Undoped oxides' lattice constants at room temperature, in r²SCAN+rVV10, PBEsol and the LDA: 12 values are off by a mean 0.2%, 0.3% and 1.2%, or with signs −0.2%, −0.3% and −1.2% (mark 0.5%). That passes.", "Undoped oxides' optical permittivity, which for the first method is PBEsol's on its structure, in r²SCAN+rVV10, PBEsol and the LDA: 7 values are off by a mean 15%, 16% and 15%, or with signs 15%, 16% and 15% (mark 10%). That misses.", "Undoped oxides' gaps, mostly optical ones, in HSE06, the dielectric-dependent hybrid, r²SCAN+rVV10, PBEsol and the LDA: 18 values are off by a mean 8%, 6%, 29%, 42% and 40%, or with signs −2.6%, 3.0%, −29%, −42% and −40% (mark 10%); 11 changes are off by 38%, 20%, 38%, 48% and 43% of their mean size (mark 50%); the sign is right in 10, 11, 10, 9 and 10 of 11 (mark 80%). That passes.", "Undoped rutile TiO₂ is much too soft here. Its permittivity in r²SCAN+rVV10 is about 270 along a and 440 along c, against a measured 90 and 167 at room temperature, and 115 and 251 at 4 K (Samara and Peercy). So it probably turns polar too readily with strain or dopants. In PBEsol even the stress-free crystal distorts, by its vibration at (½, ½, ¼), which the real one doesn't.", "A ferroelectric cell's permittivity is that of one frozen domain. So a dopant or strain that makes it more polar can lower it here, and yet raise it at room temperature, by bringing the Curie point nearer. No such permittivity has a check against measurements.", "A finer k-mesh moved a soft mode's force constant by up to 0.1 eV/Å² in rutile, anatase and SrTiO₃, which is about 3% of a permittivity of 100, and 30% of one of 1,000. Equivalent axes can differ by as much. Four cases were repeated whole on finer meshes, which moved their gaps by under 1%.", "In the first 63 repeats in Quantum ESPRESSO, with other potentials, PBEsol's 1/ε differed by a median 3%. Soft crystals differed more: KTaO₃'s permittivity was about 330 here and 2,500 there, and BaO's 109 and 75.", "A doped cell is one arrangement, and not an average over them. So the arrangement, and the cell's shape, can decide the sign of a change, and of a trend with the share.", "The learned potential slightly favours polar forms. Of the first 135 cells that were searched again from another seed, two ended lower, by 1 and 4 meV per formula unit. "], "doubts": ["Some of these results are doubtful; see the notes after them."], "static_permittivity_along_a_b_c": {"r²SCAN+rVV10": [40.6, 40.6, 43.0], "PBEsol": [39.7, 39.7, 45.5], "LDA": [44.0, 44.0, 41.8]}, "mean_static_permittivity": {"r²SCAN+rVV10": 41.4, "PBEsol": 41.6, "LDA": 43.3}, "principal_static_permittivities": {"r²SCAN+rVV10": [33.7, 43.3, 47.2], "PBEsol": [28.6, 45.7, 50.6], "LDA": [40.8, 43.4, 45.6]}, "optical_permittivity_along_a_b_c": {"PBEsol on the r²SCAN+rVV10 structure": [5.5, 5.5, 6.42], "PBEsol": [5.47, 5.47, 6.42], "LDA": [5.49, 5.49, 6.4]}, "along c (the most polarisable axis in PBEsol)": {"static_permittivity's_numerical_range": {"r²SCAN+rVV10": [42.3, 43.8], "PBEsol": [44.7, 46.4], "LDA": [41.2, 42.4]}, "permittivity_between_fields_of_±1_MV_per_cm": {"r²SCAN+rVV10": 42.8, "PBEsol": 45.2, "LDA": 41.7}, "polarisation_gained_in_each_field_uC_per_cm2": {"r²SCAN+rVV10": [3.71, 3.69], "PBEsol": [3.93, 3.9], "LDA": [3.61, 3.6]}, "energy_stored_in_each_field_J_per_cm3": {"r²SCAN+rVV10": [1.84, 1.83], "PBEsol": [1.96, 1.93], "LDA": [1.8, 1.79]}}, "soft_mode_along_a_b_c_per_cm": {"r²SCAN+rVV10": [97, 97, 131], "PBEsol": [91, 91, 125], "LDA": [81, 81, 132]}, "its_share_of_the_ions'_permittivity": {"r²SCAN+rVV10": [0.15, 0.15, 0.34], "PBEsol": [0.18, 0.18, 0.33], "LDA": [0.2, 0.2, 0.29]}, "the_cell's_lowest_and_highest_optical_vibration_per_cm": {"PBEsol": [91, 764]}, "gap_eV": {"r²SCAN+rVV10": 2.31, "PBEsol": 1.85, "LDA": 1.81, "HSE06": 3.58, "dielectric-dependent hybrid": 3.55}, "dielectric-dependent_hybrid's_share_of_exact_exchange": 0.172, "space_group": {"r²SCAN+rVV10": "Cm, with a polar distortion", "PBEsol": "Cm, with a polar distortion", "LDA": "Cm, with a polar distortion"}, "a_b_c_A": {"r²SCAN+rVV10": [4.675, 4.675, 3.079], "PBEsol": [4.693, 4.693, 3.078], "LDA": [4.647, 4.647, 3.057]}, "angles_deg": {"r²SCAN+rVV10": [90.0, 90.0, 89.7], "PBEsol": [90.0, 90.0, 89.6], "LDA": [90.0, 90.0, 89.8]}, "volume_per_formula_unit_A3": {"r²SCAN+rVV10": 33.64, "PBEsol": 33.9, "LDA": 33.01}, "mean_polar_shift_of_Ti_along_a_b_c_A": {"r²SCAN+rVV10": [0.045, 0.045, 0.004], "PBEsol": [0.056, 0.056, 0.006], "LDA": [0.037, 0.037, 0.007]}, "polarisation_of_the_ions'_shifts_by_formal_charges_uC_per_cm2": {"r²SCAN+rVV10": 6.1, "PBEsol": 7.5, "LDA": 5.0}, "what_explains_them_in_r²SCAN+rVV10": {"by_element": {"Ti": {"mean_bond_A": 1.961, "shortest_bond_A": 1.897, "coordination": 5.8, "largest_shift_A": 0.15, "mean_PBEsol_born_charge_along_a_b_c_e": [5.57, 5.57, 6.94]}, "Sn": {"mean_bond_A": 2.051, "shortest_bond_A": 2.027, "coordination": 6.0, "largest_shift_A": 0.04, "mean_PBEsol_born_charge_along_a_b_c_e": [4.54, 4.54, 4.88]}, "O": {"largest_shift_A": 0.1, "mean_PBEsol_born_charge_along_a_b_c_e": [-2.53, -2.53, -2.96]}}, "framework's_bonds": {"ideal": 48, "lost": 0, "new": 0}, "valence_edge": {"over_the_mean_potential_at_the_oxygen_cores_eV": 122.66, "elements'_shares": {"O": 0.99}}, "conduction_edge": {"over_the_mean_potential_at_the_oxygen_cores_eV": 124.98, "elements'_shares": {"Ti": 0.83, "Sn": 0.09, "O": 0.08}}}, "changes": {"from": "rutile TiO₂, stress-free", "1000 over the mean static permittivity": {"r²SCAN+rVV10": 21.1, "PBEsol": 21.9, "LDA": 19.0, "methods_agree_on_the_sign": "yes"}, "the permittivity between fields of ±1 MV/cm along the most polarisable axis": {"r²SCAN+rVV10": -261.2, "PBEsol": -369.8, "LDA": -230.3, "methods_agree_on_the_sign": "yes"}, "the gap, in eV": {"r²SCAN+rVV10": 0.1, "PBEsol": -0.02, "LDA": -0.03, "HSE06": 0.18, "dielectric-dependent hybrid": 0.55, "methods_agree_on_the_sign": "no"}}, "r²SCAN+rVV10_structure": {"cell_A": [[4.687, 4.687, -0.002], [4.663, -4.663, 0.0], [-4.674, -0.011, -6.156]], "fractional_positions": {"Ti": "0.3643 0.8718 0.7436; 0.1359 0.6239 0.2479; 0.8882 0.3810 0.7619; 0.5175 0.4973 0.9945", "Sn": "0.2537 0.2533 0.5066; 0.6215 0.1241 0.2482; 0.9950 0.9993 0.9986; 0.7487 0.7485 0.4969", "O": "0.3816 0.1837 0.7652; 0.3816 0.5815 0.7652; 0.0632 0.7509 0.5018; 0.4360 0.7495 0.4989; 0.1241 0.3293 0.2519; 0.1241 0.9226 0.2519; 0.1892 0.5013 0.0026; 0.8720 0.0778 0.7474; 0.8720 0.6696 0.7474; 0.5624 0.2553 0.5106; 0.9472 0.2556 0.5112; 0.6173 0.4271 0.2368; 0.2969 0.9930 0.9861; 0.6837 0.9936 0.9873; 0.6173 0.8097 0.2368; 0.8067 0.5003 0.0007"}}, "notes_on_the_results": {"doubts": ["In r²SCAN+rVV10, PBEsol and the LDA the cell is polar, so its permittivity may be a frozen ferroelectric's, and far from that at room temperature."]}, "run_times": ["a search with the learned potential PET-MAD, 6 runs (24 atoms): 56 to 97 s each on 16 vCPUs (AMD EPYC, Intel Xeon).", "PBEsol relaxation in VASP, 14 runs (24 atoms): 62 to 585 s each on 16 vCPUs (AMD EPYC, Intel Xeon).", "PBEsol forces on displaced atoms in VASP, 19 runs (24 atoms): 512 to 1,561 s each on 16 vCPUs (AMD EPYC, Intel Xeon).", "r²SCAN+rVV10 relaxation in VASP, 7 runs (24 atoms): 325 to 1,492 s each on 16 vCPUs (AMD EPYC, Intel Xeon).", "PBEsol permittivity and Born charges by perturbation theory in VASP, 5 runs (24 atoms): 1,084 to 1,641 s each on 16 vCPUs (AMD EPYC).", "r²SCAN+rVV10 forces on displaced atoms in VASP, 12 runs (24 atoms): 407 to 1,612 s each on 16 vCPUs (AMD EPYC, Intel Xeon).", "r²SCAN+rVV10 relaxation under constant forces in VASP, 2 runs (24 atoms): 1,101 to 1,331 s each on 16 vCPUs (AMD EPYC).", "r²SCAN+rVV10 levels on a fine mesh in VASP (24 atoms): 490 s on 16 vCPUs (Intel Xeon).", "PBEsol relaxation under constant forces in VASP, 2 runs (24 atoms): 233 to 238 s each on 16 vCPUs (AMD EPYC).", "PBEsol levels on a fine mesh in VASP, 7 runs (24 atoms): 194 to 382 s each on 16 vCPUs (AMD EPYC, Intel Xeon).", "LDA relaxation in VASP, 6 runs (24 atoms): 66 to 877 s each on 16 vCPUs (AMD EPYC, Intel Xeon).", "LDA forces on displaced atoms in VASP, 6 runs (24 atoms): 149 to 1,466 s each on 16 vCPUs (AMD EPYC, Intel Xeon).", "LDA permittivity and Born charges by perturbation theory in VASP (24 atoms): 1,584 s on 16 vCPUs (AMD EPYC).", "LDA relaxation under constant forces in VASP, 2 runs (24 atoms): 206 to 280 s each on 16 vCPUs (AMD EPYC, Intel Xeon).", "LDA levels on a fine mesh in VASP (24 atoms): 203 s on 16 vCPUs (AMD EPYC).", "HSE06 single point in VASP, 6 runs (24 atoms): 532 to 1,089 s each on 32 vCPUs (AMD EPYC, Intel Xeon).", "dielectric-dependent hybrid single point in VASP (24 atoms): 1,003 s on 32 vCPUs (AMD EPYC)."]}